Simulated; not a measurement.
{"material": "amorphous Dy₀.₈Hf₀.₂O₁.₆ on monolayer WSe₂", "family": "amorphous insulators on monolayer channels", "design": {"channel": "WSe2", "host": "Dy", "guest": "Hf", "share": 0.2, "nitrogen": 0}, "what": "one periodic stack of amorphous Dy₀.₈Hf₀.₂O₁.₆ and monolayer WSe₂, with two interfaces", "formula": "Dy36Hf9W12H8O76Se24", "method": "A stack is periodic, with one perfect trigonal prismatic sheet of 12 formula units between the two faces of a film of the insulator. The film was melted and quenched alone by the learned potential PET-MAD, with every mass set to 25 u, and four hydrogens on each face, which extra anions balance (two H₂O in an oxide). Restraints kept it within 21 Å, the anions apart, and each hydrogen on an anion near its face. That potential, with D3's dispersion, laid the sheet on the film and set the stack's height. Then r²SCAN+rVV10 relaxed its atoms for up to about eight steps at Γ, and r²SCAN at one other k-point lined up the sheet and the film's middle by the potentials at their atoms. The insulator's edges are medians over 3 cells of the glass alone, which PET-MAD quenched and r²SCAN relaxed. They are from PBE0 with 1/ε∞ of exact exchange, in one snapshot of PET-MAD's zero-point and 300 K vibrations. The sheet is cut from the 2H crystal, as r²SCAN+rVV10 relaxes that. Its edges are the free sheet's in HSE06, each moved as spin–orbit coupling moves r²SCAN's. The code is our DFT code, but for the crystal, the spin–orbit shifts and the glass's ε∞, which are VASP's. VASP is version 6.6.1, in our patched build r9 for the channel, and its unpatched build for the permittivity. Stacks and cells of the glass are tested by their structures, with limits of our own, and those that fail are left out of the means. A stack fails if its film flew apart in the melt, if its film is polarised, if it holds a molecule of N₂, or if it partly crystallised. A cell of the glass fails for either of the last two reasons, and also counts as partly crystallised if neighbouring cations' bond-order vectors q₆ overlap by over 0.5 on average. One with a bond between two anions is also run in r²SCAN on 2×2×2 k-points, and fails unless it has a gap of at least 0.5 eV there. Any that fail several tests are counted under only one. The method's own check against measurements was made without these tests. A film counts as polarised if its ions' formal charges, such as −2 for O, add up to a dipole of over 15 e Å, or if its potential varies by over 1 eV with depth. That potential is r²SCAN's at the atoms, less the bulk glass's, averaged over each of six layers 3 Å deep, and without the part that the two surfaces share in the median of this design's films.", "check_against_measurements": {"summary": "This method failed its check, against 20 barriers for holes by photoemission on MoS₂ and WS₂ of one or more layers. A change of insulator was 1.31 eV off (root mean square), where 0.5 was allowed and predicting no change gives 1.28. The values were 1.0 eV off, and the worst, one each of TiO₂ and ZnO, 2.5 eV. Three changes of channel on silica were 0.95 eV off, against 0.57. Six conduction edges by internal photoemission were from 0.4 eV too low to 1.4 eV too high. These figures are from before hydrogen was tethered to the anions in the melt. The channel's gap, which the barrier for electrons subtracts, is unchecked, as are the density, the permittivity and the bonds.", "properties": {}}, "known_limit": "Where our DFT code holds a lanthanide's 4f shell in the core, it uses pslibrary's PAW files with an added f projector. That projector was set by agreement with VASP, so a repeat in VASP isn't wholly independent.", "caveats": ["A stack has a gap if r²SCAN gives it over 0.3 eV at its one k-point. The others are averaged in, and the mean is unsound if they are the majority.", "The learned potential treated Dy as Y. DFT has Dy with its 4f shell in the core, so the edges leave out any 4f levels.", "By our own rule, a cell is partly crystallised if its cations' strongest Bragg peak is over half a perfect crystal's. Glassy ones have 0.15 to 0.4 of it, and some lie between.", "The hybrid's gaps of these glasses can miss those of real films by about 2 eV either way. Silica's is 9.9 eV against a measured 8.9 (Afanas'ev and Stesmans, 2000).", "The quick quench leaves defects in some films, such as molecules of water, or silicon with under four anions."], "caution": "Some of these results are doubtful; see the notes after them.", "this_stack": {"electron_barrier_ev": 2.496, "hole_barrier_ev": 1.558, "r2scan_gap_at_one_k_point_ev": 2.211}, "mean_of_all_stacks": {"electron_barrier_ev": 2.931, "hole_barrier_ev": 1.126, "percent_with_a_gap": 100.0}, "stacks_in_the_mean": "11 of 16", "partly_crystallised": false, "strongest_bragg_peak_of_the_cations": 0.478, "closest_pair_across_without_hydrogen": {"atoms": "Se–O", "angstrom": 2.92}, "hydrogens_on_no_anion": 0, "oxygens_with_two_or_more_hydrogens": 0, "quench_ps": 14.7, "structure_from_learned_potential": {"lattice_angstrom": [[11.424, 0.0, 0.0], [-5.712, 9.894, 0.0], [0.0, 0.0, 25.914]], "sites_fractional": [["W", 0.1604, 0.67, 0.0647], ["Se", 0.826, 0.3359, 0.001], ["Se", 0.8277, 0.3373, 0.1296], ["W", 0.3278, 0.0035, 0.0635], ["Se", 0.9928, 0.6677, 0.9999], ["Se", 0.9938, 0.6722, 0.128], ["W", 0.1604, 0.1723, 0.0626], ["Se", 0.8245, 0.8365, 0.9994], ["Se", 0.8285, 0.8394, 0.1275], ["W", 0.3268, 0.5038, 0.065], ["Se", 0.9927, 0.1718, 0.9993], ["Se", 0.9949, 0.1702, 0.1281], ["W", 0.4922, 0.8359, 0.0657], ["Se", 0.1605, 0.5035, 0.0006], ["Se", 0.16, 0.5039, 0.1293], ["W", 0.4922, 0.3356, 0.0648], ["Se", 0.1607, 0.0036, 0.9987], ["Se", 0.1583, 0.0035, 0.1243], ["W", 0.6603, 0.6716, 0.065], ["Se", 0.329, 0.3395, 0.9998], ["Se", 0.3252, 0.3353, 0.1285], ["W", 0.8279, 0.0049, 0.064], ["Se", 0.4936, 0.6708, 0.0011], ["Se", 0.4938, 0.6698, 0.1297], ["W", 0.6599, 0.1706, 0.0658], ["Se", 0.3277, 0.8358, 0.0002], ["Se", 0.3253, 0.8379, 0.1293], ["W", 0.8273, 0.5029, 0.0651], ["Se", 0.4954, 0.1708, 0.0004], ["Se", 0.4909, 0.1688, 0.1294], ["W", 0.9915, 0.8358, 0.0626], ["Se", 0.6604, 0.5035, 0.0011], ["Se", 0.6591, 0.5027, 0.1285], ["W", 0.9939, 0.3373, 0.0648], ["Se", 0.6582, 0.0028, 0.0023], ["Se", 0.6615, 0.0034, 0.1293], ["O", 0.7942, 0.6228, 0.4859], ["Dy", 0.3837, 0.9432, 0.5667], ["Hf", 0.3687, 0.9357, 0.7831], ["Dy", 0.7114, 0.5267, 0.2515], ["Dy", 0.1258, 0.3789, 0.3614], ["O", 0.1965, 0.2513, 0.3199], ["Dy", 0.6213, 0.4248, 0.4736], ["Hf", 0.1025, 0.0826, 0.363], ["O", 0.9879, 0.7861, 0.5646], ["O", 0.086, 0.4994, 0.744], ["Dy", 0.9738, 0.8461, 0.2715], ["Dy", 0.7207, 0.9696, 0.8204], ["O", 0.6137, 0.4252, 0.5637], ["O", 0.5499, 0.5016, 0.3009], ["Dy", 0.2623, 0.1101, 0.6863], ["O", 0.6976, 0.1255, 0.3971], ["O", 0.4119, 0.6585, 0.7262], ["Hf", 0.3537, 0.6108, 0.5858], ["O", 0.2465, 0.4124, 0.5544], ["O", 0.5573, 0.5904, 0.4462], ["O", 0.9184, 0.0297, 0.5979], ["O", 0.1486, 0.4534, 0.4437], ["O", 0.5957, 0.0864, 0.6002], ["O", 0.2552, 0.7202, 0.5591], ["O", 0.598, 0.7825, 0.3425], ["Dy", 0.0457, 0.61, 0.5874], ["O", 0.2592, 0.0001, 0.6106], ["O", 0.6971, 0.7915, 0.5408], ["Dy", 0.5977, 0.7366, 0.6778], ["O", 0.5667, 0.007, 0.7738], ["Dy", 0.6952, 0.9655, 0.5815], ["O", 0.7406, 0.1195, 0.2942], ["Dy", 0.7817, 0.7208, 0.804], ["Dy", 0.925, 0.4164, 0.6823], ["O", 0.0005, 0.7918, 0.7745], ["O", 0.615, 0.4018, 0.3876], ["O", 0.9855, 0.1582, 0.3982], ["Dy", 0.3915, 0.3408, 0.5879], ["O", 0.9861, 0.2547, 0.682], ["O", 0.0394, 0.9384, 0.6673], ["Hf", 0.4505, 0.579, 0.7865], ["O", 0.2661, 0.2339, 0.4148], ["O", 0.4734, 0.5489, 0.6188], ["O", 0.9313, 0.9735, 0.322], ["O", 0.5845, 0.544, 0.7541], ["O", 0.8446, 0.5331, 0.7375], ["O", 0.9274, 0.3928, 0.3764], ["O", 0.4411, 0.122, 0.5202], ["Dy", 0.6965, 0.2658, 0.3382], ["Dy", 0.0143, 0.6142, 0.7933], ["Dy", 0.6455, 0.4463, 0.6899], ["O", 0.8456, 0.6718, 0.3271], ["O", 0.4963, 0.7977, 0.6133], ["Hf", 0.5944, 0.7732, 0.4782], ["Dy", 0.7679, 0.0005, 0.358], ["Dy", 0.0045, 0.7576, 0.4722], ["Hf", 0.2473, 0.6829, 0.7041], ["O", 0.3672, 0.8573, 0.3183], ["O", 0.1913, 0.5762, 0.3145], ["O", 0.2084, 0.5561, 0.641], ["Dy", 0.9272, 0.7307, 0.6905], ["Dy", 0.0978, 0.3133, 0.7602], ["O", 0.1684, 0.0106, 0.2312], ["O", 0.2424, 0.8862, 0.4821], ["O", 0.1017, 0.1253, 0.7463], ["Dy", 0.7549, 0.6417, 0.5713], ["Dy", 0.2301, 0.6714, 0.4751], ["O", 0.8377, 0.5282, 0.6254], ["O", 0.7215, 0.3013, 0.4935], ["O", 0.8125, 0.4306, 0.2839], ["O", 0.5935, 0.7335, 0.8269], ["O", 0.8939, 0.1927, 0.7985], ["O", 0.3989, 0.3171, 0.4995], ["O", 0.4863, 0.1931, 0.2982], ["O", 0.4528, 0.2836, 0.6633], ["O", 0.7595, 0.895, 0.4349], ["O", 0.1951, 0.9813, 0.3315], ["O", 0.5684, 0.93, 0.5083], ["Dy", 0.9295, 0.3644, 0.4637], ["Hf", 0.402, 0.7092, 0.3489], ["Dy", 0.7125, 0.3084, 0.5832], ["O", 0.2399, 0.7375, 0.7822], ["O", 0.0904, 0.7015, 0.4049], ["O", 0.7065, 0.9693, 0.6697], ["O", 0.876, 0.5919, 0.8558], ["Dy", 0.5881, 0.0614, 0.6876], ["Dy", 0.9782, 0.5803, 0.3354], ["O", 0.3676, 0.8927, 0.7021], ["Dy", 0.4153, 0.3125, 0.3422], ["Dy", 0.3354, 0.9979, 0.2707], ["O", 0.4135, 0.1019, 0.4164], ["O", 0.8312, 0.7151, 0.2194], ["Dy", 0.5748, 0.0949, 0.4632], ["Dy", 0.9198, 0.0334, 0.689], ["O", 0.8931, 0.9234, 0.8361], ["Dy", 0.0996, 0.991, 0.8076], ["O", 0.2584, 0.9453, 0.8506], ["O", 0.6577, 0.0408, 0.8804], ["O", 0.0168, 0.5703, 0.5024], ["O", 0.7054, 0.2818, 0.6785], ["Dy", 0.3319, 0.4437, 0.4624], ["Hf", 0.2932, 0.1163, 0.4732], ["Dy", 0.9508, 0.0531, 0.4723], ["O", 0.3999, 0.6414, 0.5056], ["O", 0.2818, 0.4192, 0.8046], ["O", 0.9359, 0.38, 0.5954], ["Dy", 0.2734, 0.8965, 0.3901], ["O", 0.1848, 0.1916, 0.6234], ["O", 0.1291, 0.0819, 0.521], ["O", 0.081, 0.9677, 0.43], ["O", 0.3962, 0.7849, 0.4158], ["O", 0.3512, 0.5184, 0.3733], ["O", 0.0994, 0.7356, 0.266], ["O", 0.788, 0.8375, 0.7349], ["O", 0.0847, 0.6821, 0.6732], ["Dy", 0.6575, 0.6258, 0.3667], ["Hf", 0.082, 0.9861, 0.5899], ["Dy", 0.0493, 0.2691, 0.5907], ["O", 0.303, 0.0561, 0.7621], ["O", 0.7295, 0.6642, 0.6548], ["O", 0.9229, 0.1995, 0.5137], ["H", 0.1887, 0.6296, 0.2858], ["H", 0.1766, 0.0942, 0.2196], ["H", 0.0735, 0.6952, 0.232], ["H", 0.7712, 0.1328, 0.2591], ["H", 0.8547, 0.5445, 0.8881], ["H", 0.2538, 0.9047, 0.8835], ["H", 0.6532, 0.0464, 0.9172], ["H", 0.8518, 0.2374, 0.8154]]}, "structure_after_r2scan": {"lattice_angstrom": [[11.424, 0.0, 0.0], [-5.712, 9.894, 0.0], [0.0, 0.0, 25.914]], "sites_fractional": [["W", 0.1025, 0.6665, 0.0586], ["Se", 0.7684, 0.3327, 0.9949], ["Se", 0.7699, 0.3333, 0.1241], ["W", 0.2681, 0.0, 0.059], ["Se", 0.9353, 0.6655, 0.9942], ["Se", 0.9376, 0.6683, 0.1233], ["W", 0.1019, 0.1672, 0.0581], ["Se", 0.7673, 0.8329, 0.9937], ["Se", 0.7707, 0.8346, 0.1239], ["W", 0.2699, 0.5001, 0.0594], ["Se", 0.9346, 0.1666, 0.9939], ["Se", 0.9359, 0.1662, 0.1232], ["W", 0.4353, 0.8329, 0.0598], ["Se", 0.1031, 0.4995, 0.9946], ["Se", 0.1024, 0.5002, 0.1234], ["W", 0.4356, 0.333, 0.0598], ["Se", 0.1018, 0.9998, 0.9937], ["Se", 0.0988, 0.9993, 0.1217], ["W", 0.6035, 0.6683, 0.0598], ["Se", 0.2708, 0.3344, 0.9945], ["Se", 0.2677, 0.332, 0.1237], ["W", 0.769, 0.9994, 0.0587], ["Se", 0.4366, 0.6673, 0.9951], ["Se", 0.4358, 0.6665, 0.1242], ["W", 0.6019, 0.1668, 0.0598], ["Se", 0.2699, 0.8339, 0.9948], ["Se", 0.268, 0.8336, 0.1238], ["W", 0.7704, 0.5001, 0.0596], ["Se", 0.4358, 0.1671, 0.9951], ["Se", 0.4342, 0.1653, 0.1242], ["W", 0.9336, 0.8322, 0.0582], ["Se", 0.6029, 0.5005, 0.9957], ["Se", 0.6038, 0.5005, 0.1243], ["W", 0.9356, 0.333, 0.059], ["Se", 0.6008, 0.9993, 0.9955], ["Se", 0.603, 0.9997, 0.124], ["O", 0.8049, 0.6269, 0.4915], ["Dy", 0.3945, 0.9325, 0.57], ["Hf", 0.3876, 0.9291, 0.7819], ["Dy", 0.7267, 0.5448, 0.2579], ["Dy", 0.1407, 0.3852, 0.3637], ["O", 0.2076, 0.2554, 0.3229], ["Dy", 0.6393, 0.4285, 0.4755], ["Hf", 0.1156, 0.0878, 0.3667], ["O", 0.9958, 0.7796, 0.5722], ["O", 0.1011, 0.4942, 0.7468], ["Dy", 0.9914, 0.8564, 0.2728], ["Dy", 0.7475, 0.959, 0.819], ["O", 0.6302, 0.4211, 0.5642], ["O", 0.5648, 0.5202, 0.3067], ["Dy", 0.2835, 0.1132, 0.6871], ["O", 0.7284, 0.1448, 0.4049], ["O", 0.4437, 0.6675, 0.7319], ["Hf", 0.3756, 0.6125, 0.5872], ["O", 0.2674, 0.4132, 0.5558], ["O", 0.5705, 0.5886, 0.4494], ["O", 0.941, 0.0339, 0.6034], ["O", 0.1541, 0.4422, 0.4473], ["O", 0.6075, 0.0871, 0.6014], ["O", 0.2601, 0.7025, 0.5633], ["O", 0.6084, 0.7914, 0.345], ["Dy", 0.0446, 0.6036, 0.5832], ["O", 0.2711, 0.9899, 0.6147], ["O", 0.7343, 0.8141, 0.539], ["Dy", 0.6211, 0.7517, 0.68], ["O", 0.5849, 0.0005, 0.7758], ["Dy", 0.7245, 0.9828, 0.5803], ["O", 0.733, 0.1162, 0.2988], ["Dy", 0.8051, 0.7196, 0.8016], ["Dy", 0.9446, 0.4133, 0.6833], ["O", 0.0244, 0.7939, 0.7689], ["O", 0.6322, 0.4072, 0.3896], ["O", 0.9941, 0.1558, 0.4049], ["Dy", 0.4138, 0.3438, 0.5883], ["O", 0.0165, 0.2597, 0.6801], ["O", 0.0552, 0.9409, 0.6712], ["Hf", 0.4792, 0.5808, 0.7904], ["O", 0.2788, 0.2362, 0.4172], ["O", 0.5228, 0.5671, 0.6076], ["O", 0.9448, 0.9814, 0.3243], ["O", 0.6109, 0.5448, 0.7571], ["O", 0.8703, 0.5367, 0.7377], ["O", 0.9429, 0.394, 0.3757], ["O", 0.4451, 0.1124, 0.5239], ["Dy", 0.7053, 0.2738, 0.3425], ["Dy", 0.0322, 0.615, 0.7948], ["Dy", 0.6705, 0.4512, 0.6923], ["O", 0.857, 0.6782, 0.3265], ["O", 0.516, 0.8033, 0.6119], ["Hf", 0.6096, 0.7738, 0.4812], ["Dy", 0.7817, 0.0083, 0.3605], ["Dy", 0.0151, 0.7549, 0.4747], ["Hf", 0.2677, 0.6703, 0.7073], ["O", 0.3751, 0.8613, 0.3215], ["O", 0.2031, 0.5802, 0.3166], ["O", 0.2614, 0.5447, 0.6508], ["Dy", 0.963, 0.7275, 0.6853], ["Dy", 0.1288, 0.3164, 0.7585], ["O", 0.1901, 0.0071, 0.2276], ["O", 0.2479, 0.8718, 0.4867], ["O", 0.1322, 0.1289, 0.7459], ["Dy", 0.7525, 0.6394, 0.5765], ["Dy", 0.236, 0.6622, 0.4769], ["O", 0.8448, 0.5243, 0.6278], ["O", 0.7325, 0.2989, 0.4961], ["O", 0.8184, 0.435, 0.2871], ["O", 0.6204, 0.7269, 0.8335], ["O", 0.9164, 0.1729, 0.7861], ["O", 0.4152, 0.3154, 0.5008], ["O", 0.4959, 0.2052, 0.3032], ["O", 0.4734, 0.2926, 0.6647], ["O", 0.7665, 0.8799, 0.4318], ["O", 0.2032, 0.9842, 0.3328], ["O", 0.5823, 0.929, 0.5086], ["Dy", 0.9283, 0.338, 0.4603], ["Hf", 0.4121, 0.7138, 0.3509], ["Dy", 0.7283, 0.3073, 0.5849], ["O", 0.2556, 0.7308, 0.784], ["O", 0.0916, 0.6996, 0.406], ["O", 0.7272, 0.9785, 0.6671], ["O", 0.8885, 0.607, 0.8532], ["Dy", 0.604, 0.0603, 0.6885], ["Dy", 0.9895, 0.5825, 0.3357], ["O", 0.3849, 0.8812, 0.7029], ["Dy", 0.4299, 0.3296, 0.3454], ["Dy", 0.3514, 0.0087, 0.276], ["O", 0.4219, 0.0968, 0.4201], ["O", 0.844, 0.73, 0.2204], ["Dy", 0.5832, 0.0937, 0.4666], ["Dy", 0.9361, 0.0369, 0.6942], ["O", 0.9219, 0.9191, 0.8357], ["Dy", 0.1249, 0.9901, 0.8068], ["O", 0.2742, 0.9379, 0.8497], ["O", 0.7322, 0.0619, 0.8832], ["O", 0.0198, 0.5611, 0.5002], ["O", 0.724, 0.2807, 0.681], ["Dy", 0.3451, 0.4428, 0.4651], ["Hf", 0.3044, 0.1164, 0.4761], ["Dy", 0.9512, 0.0344, 0.4758], ["O", 0.4141, 0.6438, 0.5057], ["O", 0.3075, 0.4222, 0.8058], ["O", 0.955, 0.3815, 0.5971], ["Dy", 0.2761, 0.8929, 0.3933], ["O", 0.2085, 0.1909, 0.6221], ["O", 0.1345, 0.0707, 0.5223], ["O", 0.0969, 0.9658, 0.4312], ["O", 0.3971, 0.7843, 0.4173], ["O", 0.3626, 0.5231, 0.3773], ["O", 0.1059, 0.7344, 0.2676], ["O", 0.7834, 0.8581, 0.7429], ["O", 0.1049, 0.657, 0.6689], ["Dy", 0.6772, 0.6453, 0.3717], ["Hf", 0.096, 0.9841, 0.5936], ["Dy", 0.0692, 0.2671, 0.5932], ["O", 0.3298, 0.0555, 0.7613], ["O", 0.7577, 0.6771, 0.6626], ["O", 0.9108, 0.1721, 0.5193], ["H", 0.2015, 0.6348, 0.288], ["H", 0.1978, 0.0941, 0.2217], ["H", 0.0809, 0.6964, 0.2334], ["H", 0.7537, 0.1248, 0.2626], ["H", 0.8668, 0.5886, 0.8892], ["H", 0.2622, 0.8899, 0.8816], ["H", 0.6971, 0.1067, 0.9037], ["H", 0.8706, 0.215, 0.8024]]}, "definitions": "The barrier for holes is the channel's valence edge less the insulator's, and that for electrons is the insulator's conduction edge less the channel's. By our own rule, the glass's valence edge passes over one filled level for every 20 anions, which in oxides usually puts it 0.2 to 0.7 eV under the highest, and with nitrogen can put it further. Its conduction edge passes over up to as many empty levels that are spread over fewer than ten atoms.", "notes_on_the_results": {"caveats": ["The barriers rest on the dipoles of the film's faces, which the potential and the assumed amount of hydrogen set, and the standard errors leave that out. The potential feels no long-range field, and nothing keeps a film unpolarised. So a stack's barriers are for the film's middle, between faces whose own can differ by up to 1 eV in the stacks that count. An insulator that is grown on a sheet may meet it quite differently, and its screening of the sheet's gap isn't included."]}, "run_times": ["r²SCAN and HSE06 on the channel in our DFT code, 2 runs (3 to 12 atoms): 24 to 45 s each on 16 vCPUs (AMD EPYC, Intel Xeon).", "melt, quench and vibrations of the glass with PET-MAD, 6 runs (104 atoms): 1,430 to 1,929 s each on 4 vCPUs (AMD EPYC).", "r²SCAN relaxation of the glass in our DFT code, 6 runs (104 atoms): 166 to 786 s each on 16 vCPUs (AMD EPYC, Intel Xeon).", "levels of the glass in our DFT code, once with HSE06 and twice with dielectric-dependent PBE0, 6 runs (104 atoms): 301 to 602 s each on 16 vCPUs (AMD EPYC, Intel Xeon).", "melt and quench of the film with PET-MAD, 16 runs (129 atoms): 1,291 to 2,322 s each on 4 vCPUs (AMD EPYC, Intel Xeon).", "relaxation of the sheet on the film with PET-MAD and D3, 16 runs (165 atoms): 507 to 794 s each on 4 vCPUs (AMD EPYC).", "r²SCAN+rVV10 relaxation of the stack in our DFT code, 16 runs (165 atoms): 110 to 261 s each on 16 vCPUs (AMD EPYC, Intel Xeon)."]}